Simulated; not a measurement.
{"formula": "Hf4Al11Si", "space_group": "Pmmm", "property": "relaxed structure and formation energy", "method": {"name": "r²SCAN", "program": "dft", "known_error": "On alloys and other crystals with few anions or none in our tests, it missed measured formation enthalpies by 0.05 eV per atom and volumes by 1.5% on average. Its competing phases and elements may have used any of our builds. Put on one zero, their energies agreed within 0.13 meV per atom in nine of ten, but about one magnetic run in fifty ended in another state."}, "notes": ["A learned potential took the relaxation's first steps, and DFT finished it. No distortion of lower symmetry was looked for, except any that an order of spins or orbitals brings, so the crystal may be unstable against one.", "The values with spin–orbit coupling rest on a further run, with no atom moved. All the others leave it out.", "The hull is built from a list of measured and predicted phases of these elements, in the same method. Most of those were relaxed by a learned potential and then loosely by DFT, which in a few left the potential's cell as it was.", "In our tests the cohesive energies of 22 transition metals missed by 0.4 eV per atom on average, and a compound carries its elements' errors in proportion.", "The states at the Fermi level are averaged over about 0.1 eV.", "A label such as Hf1 counts that element's sites, in the structure's order.", "The formation energy is relative to hcp Hf, fcc Al and diamond Si.", "Our list of phases has no other structure of this formula, so none was compared."], "structure": {"cell": {"a": 3.944, "b": 3.983, "c": 16.962}, "sites": [["Hf", "2q", 0, 0, 0.1215], ["Hf", "2t", 0.5, 0.5, 0.385], ["Al", "1b", 0.5, 0, 0], ["Al", "1d", 0.5, 0, 0.5], ["Al", "1e", 0, 0.5, 0], ["Al", "2q", 0, 0, 0.3727], ["Al", "2r", 0, 0.5, 0.2511], ["Al", "2s", 0.5, 0, 0.2511], ["Al", "2t", 0.5, 0.5, 0.1243], ["Si", "1g", 0, 0.5, 0.5]], "relaxed_in": "r²SCAN", "before_relaxation": {"source": "a calculated one, made by putting other elements into a structure from the Materials Project or the Crystallography Open Database and relaxing it with the learned potential PET-OMat", "space_group": "Pmmm", "cell": {"a": 3.969, "b": 4.017, "c": 17.019}, "sites": [["Hf", "2q", 0, 0, 0.1212], ["Hf", "2t", 0.5, 0.5, 0.3847], ["Al", "1b", 0.5, 0, 0], ["Al", "1d", 0.5, 0, 0.5], ["Al", "1e", 0, 0.5, 0], ["Al", "2q", 0, 0, 0.3734], ["Al", "2r", 0, 0.5, 0.2513], ["Al", "2s", 0.5, 0, 0.2516], ["Al", "2t", 0.5, 0.5, 0.1246], ["Si", "1g", 0, 0.5, 0.5]]}}, "values": {"formation_energy_eV_per_atom": -0.414, "energy_above_hull_meV_per_atom": 24, "cohesive_energy_eV_per_atom": 4.77, "band_gap_eV": 0.0, "states_at_fermi_level_per_eV_per_atom": 0.31, "unenhanced_sommerfeld_coefficient_mJ_per_K2_per_mol_of_atoms": 0.73, "density_g_per_cm3": 6.47, "volume_Å3_per_atom": 16.65, "magnetic_order": "none", "formation_energy_with_spin_orbit_eV_per_atom": -0.413, "band_gap_with_spin_orbit_eV": 0.0, "states_at_fermi_level_with_spin_orbit_per_eV_per_atom": 0.31, "dimensions_of_bonding": 3, "is_polar": false, "nearest_neighbours_Å": {"Hf–Si": 2.77, "Hf–Al": 2.79, "Al–Al": 2.8}, "neighbours": {"Hf1": "12 Al at 2.80 to 2.97 Å [cuboctahedron]", "Hf2": "2 Si at 2.77 Å and 10 Al at 2.79 to 3.02 Å [cuboctahedron]", "Al1, Al3, Al5 and Al6": "8 Al at 2.80 to 2.93 Å and 4 Hf at 2.85 to 3.02 Å [cuboctahedron]", "Al2": "4 Hf at 2.79 Å, 4 Si at 2.80 Å and 4 Al at 2.92 Å [cuboctahedron]", "Al4": "4 Hf at 2.81 Å, 6 Al (2 at 2.85, 2 at 2.87 and 2 at 2.92 Å) and 2 Si at 2.94 Å [cuboctahedron]", "Al7": "4 Hf at 2.80 Å and 8 Al at 2.89 to 2.93 Å [cuboctahedron]", "Si": "4 Hf at 2.77 Å and 8 Al (4 at 2.80 and 4 at 2.94 Å) [cuboctahedron]"}, "shortest_distances_of_other_pairs_Å": {"Hf–Hf": 3.9, "Si–Si": 3.94}, "lowest_mixture_of_other_formulas": [{"formula": "HfAl3", "space_group": "I4/mmm", "share_of_atoms": 0.917, "formation_energy_eV_per_atom": -0.439, "structure_is_from": "the Materials Project"}, {"formula": "HfSi", "space_group": "Pnma", "share_of_atoms": 0.042, "formation_energy_eV_per_atom": -0.857, "structure_is_from": "the Materials Project"}, {"formula": "Si", "share_of_atoms": 0.042}], "energy_above_that_mixture_meV_per_atom": 24}, "notes_on_the_results": {"notes": ["No moments survive from a start with parallel spins."]}, "run_times": {"relaxation_and_ground_state": ["r²SCAN single point, 2 runs (16 atoms): 13 s (32 k-points, spin-polarised) and 13 s (140 k-points, light settings) on 4 vCPUs (AMD EPYC).", "r²SCAN single point, 2 runs (16 atoms): 9 s (140 k-points, spin-polarised, light settings) and 11 s (324 k-points) on 16 vCPUs (AMD EPYC).", "r²SCAN relaxation, 2 runs (16 atoms, 4 steps): 14 s (160 k-points) and 19 s (324 k-points) on 16 vCPUs (AMD EPYC).", "r²SCAN single point with band energies (16 atoms, 180 k-points, bands at 184 k-points): 14 s on 16 vCPUs (AMD EPYC).", "r²SCAN single point with density of states (16 atoms, 96 k-points, 768-point k-mesh for the density of states): 16 s on 16 vCPUs (AMD EPYC).", "r²SCAN+SOC single point with density of states (16 atoms, 96 k-points, 768-point k-mesh for the density of states): 45 s on 16 vCPUs (AMD EPYC).", "Together these used 36 vCPU-minutes."]}}